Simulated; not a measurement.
{"formula": "AuH3SI3", "space_group": "Pc", "property": "orbital make-up of the electronic states", "method": {"name": "r²SCAN+rVV10, with Löwdin's projections of the states", "program": "our DFT code", "known_error": "In our tests on 61 crystals, our DFT code and VASP agreed within 0.05 eV on a centre and 1 point on a share nine times in ten, but another choice of orbitals often changes a share by 10 to 60% of itself, and typically moves a centre by 0.1 eV, or by 0.3 for an early metal's d and 0.7 for a metal's p."}, "notes": ["Our DFT code projects the states on free atoms' orbitals, made orthogonal by Löwdin's method, and our own script averages over energy, so counts and shares are approximate.", "A shell's centre is the mean energy of the middle 80% of its filled states, over all its element's atoms, and its marks are the means around their 10% and 90% points. Its count includes its share of the bonds, so a formally empty shell has one too.", "Energies are from the Fermi level, and states are counted down to −12 eV, or −17 for S 3p and I 5p. A shell may have gaps between its marks, so its centre is a mean and needn't be a level. Weight in a distant band can pull a mark far out, and the centre too.", "Densities of states are of both spins, and are converged to about 5%, except beside narrow peaks and in dips. Those at the Fermi level are averaged over about 0.1 eV, so beside a steep edge they take in its tail.", "The rest of the states lies in shells that aren't named, such as most elements' outer s, or in no orbital, as between the atoms. Most metals' empty p shells aren't projected on, so their neighbours' counts and shares take in part of that weight.", "These states are calculated without spin–orbit coupling, which would split Au 5d and I 5p."], "structure": {"cell": {"a": 5.662, "b": 8.122, "c": 8.592, "beta": 92.67}, "sites": [["Au", "2a", 0, 0.249, 0], ["H", "2a", 0.3083, 0.161, 0.4216], ["H", "2a", 0.3153, 0.3541, 0.5722], ["H", "2a", 0.5369, 0.1614, 0.608], ["S", "2a", 0.4817, 0.2656, 0.488], ["I", "2a", 0.0136, 0.4978, 0.1993], ["I", "2a", 0.4996, 0.2434, 0.997], ["I", "2a", 0.9821, 0.0003, 0.3018]], "relaxed_in": "r²SCAN+rVV10", "starting_structure": "a calculated one from the Alexandria database"}, "values": {"filled_shells": {"Au 5d": {"electrons_per_atom": 9.5, "centre_eV": -4.1, "lower_mark_eV": -5.4, "upper_mark_eV": -2.0}, "H 1s": {"electrons_per_atom": 0.6, "centre_eV": -7.69, "lower_mark_eV": -8.0, "upper_mark_eV": -5.4}, "S 3p": {"electrons_per_atom": 4.0, "centre_eV": -6.8, "lower_mark_eV": null, "upper_mark_eV": -3.9}, "I 5p": {"electrons_per_atom": 5.3, "centre_eV": -2.27, "lower_mark_eV": -5.0, "upper_mark_eV": -1.0}}, "states_at_the_fermi_level_per_eV_per_atom": 0.068, "mean_states_per_eV_per_atom_in_ranges_from_the_fermi_level": {"−1.5 to 0 eV": 0.47, "−0.3 to 0 eV": 0.069, "0 to 0.3 eV": 0.074, "0 to 1.5 eV": 0.083}, "shares_at_the_fermi_level_percent": {"I 5p": 69, "Au 5d": 22, "the rest": 9}, "states_at_the_fermi_level_per_eV_per_atom_of_its_element": {"Au 5d": 0.12, "H 1s": 0.0, "S 3p": 0.002, "I 5p": 0.12}}, "ground_state": {"method": "r²SCAN+rVV10", "program": "our DFT code", "energy_above_hull_meV_per_atom": 0, "magnetic_order": "none"}, "notes_on_the_results": {"notes": ["Part of S 3p lies far down, among the s bands, which pull its lower mark down to −8.0 eV, so that isn't given as a value.", "Within 1.5 eV of the Fermi level the density of states, per eV and atom and averaged over about 0.1 eV, is highest (1.19) at −1.35 eV. It stays above half of that from −2.43 to −0.83 eV, which reaches beyond those 1.5 eV. Within 1.5 eV of the Fermi level it is lowest (0.000) at the upper end of that range.", "The remaining notes are on the crystal's structure and ground state.", "The crystal's relaxation began in space group P1 with 16 atoms in the primitive cell, and ended within 0.03 Å of the higher symmetry of space group Pc."]}, "run_times": {"this_property": ["Our DFT code, r²SCAN+rVV10 single point with density of states (16 atoms, 140 k-points, 768-point k-mesh for the density of states): 4.0 min on 16 vCPUs (Intel Xeon)."]}}